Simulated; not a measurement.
{"step": "Mo(HN(CH3)2)(N(CH3)2)3(NH)* → Mo(N(CH3)2)3(NH)* + HN(CH3)2*", "face": "β-Mo₂N(001)", "about": "Part of a network of reactions for the thermal atomic layer deposition of Mo2N on itself. The slab was cut from the crystal at rev-vdW-DF2's lattice (a = 4.244, c = 7.987 Å), and is 10.3 Å thick, with its lowest 67% of atoms held and Mo and N outermost. In rev-vdW-DF2 it had the lowest surface energy of 12 endings with the film's own formula, of 8 low-index faces that aren't polar, each in its smallest cell. In rev-vdW-DF2's tests of this slab with Cl, CO and an adatom, a finer k-mesh than the energies' moved an energy of adsorption by up to 0.03 eV (1.3%), a wider cell (where the site was the same) by 0.01 eV (0.4%), and more held layers by 0.01 eV (0.6%), where the percentages are of those energies' mean size. In rev-vdW-DF2 3.5% of the bulk crystal's phonon modes are imaginary, down to 125i cm⁻¹, so it may distort, though this slab didn't. By that functional's static energies this ending would take up more N wherever the film is stable, so a lone fragment here binds to a face that would probably be partly covered. Vibrations are taken on a rigid slab, so by the reduced mass the stretch of a bond to one of its N, other than H's, can be a quarter or more too low. The film is taken to be this form of the crystal, though it may grow in another, or be amorphous.", "method": "Plane-wave PAW DFT in our DFT code. rev-vdW-DF2 made the structures and vibrations, from starts that learned potentials proposed, and r²SCAN+rVV10, optB88-vdW and RPBE are single points on those structures. optB88-vdW is close kin to rev-vdW-DF2, so their agreement shows little, and RPBE has no dispersion, so it binds large fragments too weakly. A star marks what is adsorbed. Each fragment is alone in its cell on a clean face, where a film that grows is crowded and rough. Energies are electronic, with no zero-point energy unless they say so. The slab is Mo108N54, with its lowest 108 atoms held, in a cell of 1.62 nm² by 30 Å, with a dipole correction. Its k-mesh is 2×2 shifted for structures and 2×2 shifted for energies, which are extrapolated from a Gaussian smearing of 0.2 eV. Each energy had a search for lower electronic states. rev-vdW-DF2's also tested for a magnet, and the other methods have spin only where it found one. Wavenumbers are with the slab held still, so by the reduced mass the stretch of a bond to one of its atoms is too low, by up to about half where that atom is much the lighter. Reactants and products are each at their lowest found, and apart, from runs that aren't among those timed here. Atoms count as bonded within 1.22 times the sum of their covalent radii plus 0.1 Å, and hollows of different stacking aren't told apart.", "search": "The learned potential PET-MAD began 54 scans and 120 guesses with the bonds half made, and refined the lowest, which it also tried at 72 other places. Another learned potential climbed from 32 copies of the lowest tops. DFT tried 1 of the lowest paths, and a lower one may exist. Moves between sites and conformers are taken to be faster than the step. One calculator jumped between all these structures, which is the likely cause of any warning on its trajectory's energy. This is a second and harder search, whose top is given in place of the first one's.", "known_errors": ["Against 15 barriers of small molecules on Ru, Rh, Ir and NiAl, derived from measurements (three are those of functionals that match molecular beams, one of them RPBE), the mean absolute error was 0.41 eV (46% of the mean size) in rev-vdW-DF2, 0.50 (55%) in r²SCAN+rVV10, 0.35 (39%) in optB88-vdW and 0.16 (18%) in RPBE. On average rev-vdW-DF2 put the 7 from the gas 0.56 eV (77%) too low, the 5 splittings on the surface 0.29 eV (31%) too low and the 3 recombinations 0.28 eV (22%) too high. In rev-vdW-DF2, 29 differences between them of over 0.2 eV (0.87 on average) were 58% off, and 86% had the right sign. So rev-vdW-DF2 missed our pass mark (0.2 eV and 25%, with differences under 50% off and 85% right in sign). RPBE met it. Trends between faces are barely tested. No measured case had a halogen, a precursor or a large ligand, or was on Mo or a silicide.", "In all 26 whole reactions that were checked against tabulated enthalpies (of metal halides, carbonyls and RuO₄), all four methods put the way from the gaseous precursor to the film too far uphill, by a mean 1.6 to 1.9 eV a molecule (47% to 57% of the mean size). Their spread doesn't show this error, and how it's shared among the steps is unknown.", "A random 162 steps were searched again on PET-MAD alone, about three times as hard and from another seed. In rev-vdW-DF2 its top was over 0.1 eV lower (about 14% of a typical barrier) in 24, and that much higher in 11. Only 10 of the lower ones were converged saddles that lead to the products, and those were at most 0.5 eV lower.", "As a test of the program alone, VASP made r²SCAN+rVV10 single points on the same structures for 1099 steps of smaller fragments without spin. Its barriers differed from our DFT code's by a mean 0.004 eV (0.6% of their mean size), and by at most 0.03."], "outcome": "The top is a saddle that was converged on DFT's forces, with a negative curvature along its mode. DFT relaxations from its two sides gave the structures before and after it. Those could stop at 0.05 eV/Å, so either may be a shelf and no true minimum.", "top_above_the_reactants_eV": {"rev-vdW-DF2": 0.77, "r²SCAN+rVV10": 0.9, "optB88-vdW": 0.77, "RPBE": 0.16, "range": "0.74 eV, 114% of their mean size (0.13 eV without RPBE)"}, "reaction_energy_eV": {"rev-vdW-DF2": -1.03, "r²SCAN+rVV10": -0.95, "optB88-vdW": -1.05, "RPBE": -1.44, "range": "0.49 eV, 44% of their mean size (0.10 eV without RPBE)", "signs": "agree"}, "rates": {"about": "By transition-state theory, at kT/h over the highest in free energy of the top and the two sides, with no tunnelling, diffusion or count of equivalent paths. Where two fragments meet, a constant is per site, and is to be multiplied by both coverages. The adsorbate's atoms vibrate harmonically on a rigid slab, with imaginary modes and those under 50 cm⁻¹ raised to that, which understates the entropy of what is loosely bound.", "°C": [200, 300, 400], "forward": {"rev-vdW-DF2_zero_point_change_to_the_top_eV": -0.06, "rev-vdW-DF2_prefactor_over_the_top_at_300_°C_per_s": "3.2e+14", "log10_rate_constant_per_s": {"rev-vdW-DF2": [6.9, 8.3, 9.3], "r²SCAN+rVV10": [5.5, 7.2, 8.3], "optB88-vdW": [6.9, 8.3, 9.3], "RPBE": [13.0, 13.1, 13.1], "range": [7.5, 5.9, 4.8], "range_without_RPBE": [1.4, 1.1, 1.0]}}, "backward": {"rev-vdW-DF2_zero_point_change_to_the_top_eV": -0.01, "rev-vdW-DF2_prefactor_over_the_top_at_300_°C_per_s": "1.0e+13", "log10_rate_constant_per_s": {"rev-vdW-DF2": [-6.0, -2.7, -0.4], "r²SCAN+rVV10": [-6.6, -3.2, -0.8], "optB88-vdW": [-6.3, -2.9, -0.5], "RPBE": [-4.4, -1.6, 0.4], "range": [2.2, 1.6, 1.2], "range_without_RPBE": [0.6, 0.5, 0.4]}}}, "in_rev-vdW-DF2": {"apart": {"Mo(HN(CH3)2)(N(CH3)2)3(NH)*": "Mo to 4 Mo; N to 1 Mo (×4)", "Mo(N(CH3)2)3(NH)*": "Mo to 4 Mo; N to 1 Mo (×3)", "HN(CH3)2*": "N to 1 Mo"}, "along_the_path": {"before": {"eV_against_the_top_on_the_structures_mesh": -0.76, "parting_Mo1–N6_Å": 2.38, "bonded": "Mo to 4 Mo; N to 1 Mo (×4)"}, "top": {"eV_against_the_top_on_the_structures_mesh": 0.0, "parting_Mo1–N6_Å": 3.88, "bonded": "Mo to 4 Mo; N to 1 Mo (×4)"}, "after": {"eV_against_the_top_on_the_structures_mesh": -0.36, "parting_Mo1–N6_Å": 4.75, "bonded": "Mo to 4 Mo; N to 1 Mo (×4)"}}, "at_the_top": {"bonds_to_the_slab_Å": {"Mo1–Mo(s)": [2.79, 2.81, 2.84, 2.92], "N16–Mo(s)": [2.23], "N25–Mo(s)": [2.17], "N34–Mo(s)": [2.17], "N39–Mo(s)": [2.0]}, "own_bonds_Å": {"C2–N6": 1.46, "N6–C8": 1.46, "Mo1–N16": 2.31, "C12–N16": 1.48, "N16–C17": 1.47, "Mo1–N25": 2.38, "C21–N25": 1.47, "N25–C26": 1.48, "Mo1–N34": 2.22, "C30–N34": 1.47, "N34–C35": 1.48, "Mo1–N39": 1.9}, "bader_charge_e": -1.16, "bader_charges_e": {"Mo1": 1.18, "C2": 0.34, "N6": -0.96, "C8": 0.34, "C12": 0.28, "N16": -1.08, "C17": 0.3, "C21": 0.31, "N25": -1.08, "C26": 0.28, "C30": 0.31, "N34": -1.08, "C35": 0.3, "N39": -1.13}, "work_function_eV": {"clean": 4.16, "with_it": 3.07}, "d_band_centre_of_the_bonded_atoms_when_clean_eV": -0.31, "largest_move_of_a_slab_atom_Å": 0.2, "wavenumbers_cm-1": "44i 37 40 51 58 75 93 97 105 113 125 152 166 174 176 190 197 207 232 238 243 250 270 273 287 303 314 319 324 351 356 382 386 413 441 459 474 486 525 550 561 656 678 734 774 886 895 907 921 980 985 992 1002 1048 1053 1064 1064 1069 1071 1087 1104 1106 1117 1135 1151 1159 1163 1173 1226 1349 1353 1364 1380 1381 1390 1394 1399 1403 1409 1416 1418 1419 1421 1423 1429 1434 1436 1440 1443 1445 1466 1467 1473 1506 2742 2758 2820 2824 2837 2851 2854 2863 2866 2870 2879 2885 2888 2905 2917 2923 2956 2959 3002 3005 3072 3075 3087 3230 3303 3399", "structure_Å": "Mo1 0.00 0.00 1.76; C2 1.37 -0.63 5.97; H3 1.67 -1.69 5.88; H4 1.54 -0.32 7.02; H5 0.30 -0.56 5.75; N6 2.12 0.16 5.00; H7 1.78 1.13 5.01; C8 3.56 0.15 5.26; H9 4.07 0.82 4.55; H10 3.83 0.46 6.29; H11 3.95 -0.87 5.09; C12 -3.31 -1.16 2.36; H13 -3.23 -2.11 1.80; H14 -3.25 -1.45 3.43; H15 -4.33 -0.73 2.21; N16 -2.29 -0.15 2.01; C17 -2.75 1.01 2.78; H18 -2.03 1.82 2.75; H19 -3.73 1.40 2.40; H20 -2.91 0.73 3.84; C21 1.45 2.78 2.58; H22 1.73 3.80 2.23; H23 1.35 2.85 3.69; H24 2.26 2.09 2.33; N25 0.17 2.37 1.98; C26 -0.75 3.43 2.43; H27 -1.74 3.39 1.95; H28 -0.91 3.40 3.53; H29 -0.31 4.42 2.20; C30 -0.84 -3.01 2.65; H31 -0.51 -4.07 2.69; H32 -1.03 -2.68 3.69; H33 -1.77 -2.99 2.09; N34 0.21 -2.20 2.00; C35 1.46 -2.65 2.64; H36 1.60 -3.74 2.45; H37 2.33 -2.12 2.26; H38 1.40 -2.52 3.74; N39 1.89 0.04 1.81; H40 2.46 -0.05 2.67; Mo(s) -1.98 0.01 -0.19; Mo(s) 2.20 0.02 -0.16; Mo(s) 0.11 2.07 -0.17; Mo(s) 0.16 -2.04 -0.17"}}, "notes": ["Whatever has over nine atoms other than H is in a wider cell than the rest. Each energy is taken against its own cell's clean slab."], "run_times": ["a search for a fragment's poses with the learned potential PET-MAD (202 atoms): 10,531 s on 16 vCPUs (Intel Xeon Platinum 8488C).", "a search for a step's saddles with the learned potential PET-MAD (202 atoms): 9,661 s on 16 vCPUs (AMD EPYC 9755).", "rev-vdW-DF2 search for a saddle and its ends in our DFT code, with the learned potential PET-MAD choosing the steps (202 atoms): 3,319 s on 16 vCPUs (AMD EPYC).", "rev-vdW-DF2 relaxation of a slab in our DFT code (162 atoms): 446 s on 16 vCPUs (Intel Xeon).", "rev-vdW-DF2 single point on a slab in our DFT code, with a search for lower electronic states, 3 runs (162 to 202 atoms): 199 to 762 s each on 16 vCPUs (AMD EPYC, Intel Xeon).", "r²SCAN+rVV10 single point on a slab in our DFT code, with a search for lower electronic states, 2 runs (162 to 202 atoms): 301 to 519 s each on 16 vCPUs (AMD EPYC, Intel Xeon).", "optB88-vdW single point on a slab in our DFT code, with a search for lower electronic states, 2 runs (162 to 202 atoms): 107 to 121 s each on 16 vCPUs (AMD EPYC).", "RPBE single point on a slab in our DFT code, with a search for lower electronic states, 2 runs (162 to 202 atoms): 88 to 101 s each on 16 vCPUs (AMD EPYC, Intel Xeon).", "searches for saddles and their ends with a learned potential, and not DFT (202 atoms): 36 s on one shared H100.", "rev-vdW-DF2 force constants of an adsorbate by finite differences in our DFT code, 7 runs (202 atoms): 1,661 to 2,787 s each on 16 vCPUs (AMD EPYC, Intel Xeon)."]}